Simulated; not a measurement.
{"formula": "NiRuAs", "space_group": "P2_1/m", "property": "electric field gradients and quadrupole couplings", "method": {"name": "r²SCAN", "program": "our DFT code", "known_error": "In our tests on 74 crystals, 83 quadrupole couplings of various elements lay typically 10% from the measured ones, and within 25% four times in five, though small ones can be far off."}, "notes": ["The gradients are for atoms at rest. Vzz is the tensor's principal value of largest size. A coupling is the size of eQVzz/h, for the isotope's tabulated quadrupole moment Q (Stone, IAEA, INDC(NDS)-0833, 2021). A site's number counts its element's sites in the structure's order."], "caution": "Some of these results are doubtful; see the notes after them.", "structure": {"cell": {"a": 5.932, "b": 3.746, "c": 10.449, "beta": 90.7}, "sites": [["Ni", "2e", 0.0033, 0.25, 0.0849], ["Ni", "2e", 0.3716, 0.25, 0.2082], ["Ni", "2e", 0.8604, 0.25, 0.4573], ["Ru", "2e", 0.3474, 0.25, 0.9012], ["Ru", "2e", 0.4716, 0.25, 0.6192], ["Ru", "2e", 0.9585, 0.25, 0.7171], ["As", "2e", 0.2483, 0.25, 0.4183], ["As", "2e", 0.7491, 0.25, 0.2493], ["As", "2e", 0.7495, 0.25, 0.9178]], "relaxed_in": "r²SCAN", "starting_structure": "a calculated one from the Alexandria database"}, "values": {"sites": {"Ni1": {"Vzz_1e21_V_per_m2": 0.43, "asymmetry": 0.74, "isotope": "61Ni", "quadrupole_coupling_size_MHz": 1.68, "highest_NQR_line_MHz": 0.914}, "Ni2": {"Vzz_1e21_V_per_m2": 1.46, "asymmetry": 0.91, "isotope": "61Ni", "quadrupole_coupling_size_MHz": 5.73, "highest_NQR_line_MHz": 3.24}, "Ni3": {"Vzz_1e21_V_per_m2": 1.26, "asymmetry": 0.97, "isotope": "61Ni", "quadrupole_coupling_size_MHz": 4.95, "highest_NQR_line_MHz": 2.84}, "Ru1": {"Vzz_1e21_V_per_m2": 4.79, "asymmetry": 0.87, "isotope": "101Ru", "quadrupole_coupling_size_MHz": 53.3, "highest_NQR_line_MHz": 14.4}, "Ru2": {"Vzz_1e21_V_per_m2": 3.38, "asymmetry": 0.14, "isotope": "101Ru", "quadrupole_coupling_size_MHz": 37.6, "highest_NQR_line_MHz": 11.2}, "Ru3": {"Vzz_1e21_V_per_m2": -5.4, "asymmetry": 0.75, "isotope": "101Ru", "quadrupole_coupling_size_MHz": 60.1, "highest_NQR_line_MHz": 16.5}, "As1": {"Vzz_1e21_V_per_m2": 0.69, "asymmetry": 0.78, "Vzz_axis": "at 49° to its shortest bond (to Ni)", "isotope": "75As", "quadrupole_coupling_size_MHz": 5.16, "highest_NQR_line_MHz": 2.83}, "As2": {"Vzz_1e21_V_per_m2": -2.22, "asymmetry": 0.04, "Vzz_axis": "at 16° to its shortest bond (to Ni)", "isotope": "75As", "quadrupole_coupling_size_MHz": 16.7, "highest_NQR_line_MHz": 8.34}, "As3": {"Vzz_1e21_V_per_m2": -4.9, "asymmetry": 0.64, "Vzz_axis": "along a (towards a neighbouring Ru)", "isotope": "75As", "quadrupole_coupling_size_MHz": 36.8, "highest_NQR_line_MHz": 19.6}}}, "ground_state": {"method": "r²SCAN", "program": "our DFT code", "energy_above_hull_meV_per_atom": 64, "magnetic_order": "none"}, "notes_on_the_results": {"notes": ["By Löwdin's projections, As1's p orbital along the axis of Vzz holds 1.20 electrons, and the two across it 1.21 each on average; As2's p orbital along the axis of Vzz holds 1.19 electrons, and the two across it 1.19 each on average; As3's p orbital along the axis of Vzz holds 1.23 electrons, and the two across it 1.22 each on average. These counts move charge from anions to cations, so they compare only between sites with like neighbours, and to about 0.03 electron. In our tests an imbalance of under 0.2 electron followed the gradient poorly.", "The gradient at Ni1, Ni2 and Ni3 is less sure than the known error says. In our repeats of gradients over 0.3 × 10²¹ V/m² that passed our other checks, our DFT code's and VASP's sizes differed by over a quarter at 17 of 48 sites of Ni and 12 of 44 of Ir, against 4% of all others.", "At Ni1, Ni2, Ni3, Ru1, Ru2 and Ru3, a coarser mesh of k-points may change the gradient by up to a quarter, or by 0.04 × 10²¹ V/m² where it is small.", "Where the asymmetry is near 1, Vzz's sign and axis say little."]}, "run_times": {"this_property": ["Our DFT code, r²SCAN single point with electric field gradients, 2 runs (18 atoms): 76 s (392 k-points) and 1.7 min (792 k-points) on 16 vCPUs (Intel Xeon).", "Our DFT code, r²SCAN single point (18 atoms, 392 k-points): 88 s on 16 vCPUs (Intel Xeon).", "Together these used 71 vCPU-minutes."]}}